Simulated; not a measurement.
{"formula": "Mg2Pd3Cu2", "space_group": "C2/m", "property": "plasma frequency and Fermi velocity", "method": {"name": "r²SCAN", "program": "The DFT code and BoltzTraP2 26.3.1", "known_error": "In our tests on 28 metals, its plasma frequencies missed the measured ones by 13% in the median and were mostly too high, most of all in the magnets Fe and FeSn, at 1.7 and 2.6 times the measured."}, "notes": ["BoltzTraP2 interpolated the bands from 1403 irreducible k-points. The sums over the Fermi surface are at 300 K, without spin–orbit coupling. The plasma frequency is Drude's, unscreened. All electrons are taken to have one mean free path λ, which isn't calculated. Correlations that make electrons heavier are left out."], "structure": {"cell": {"a": 8.308, "b": 4.019, "c": 6.157, "beta": 100.29}, "sites": [["Mg", "4i", 0.2994, 0, 0.8416], ["Pd", "2a", 0, 0, 0], ["Pd", "4i", 0.4081, 0, 0.2947], ["Cu", "4i", 0.1283, 0, 0.4296]], "relaxed_in": "r²SCAN", "starting_structure": "a calculated one from the Alexandria database"}, "values": {"plasma_frequency_eV": 6.28, "rms_fermi_velocity_1e5_m_per_s": 8.07, "resistivity_times_mean_free_path_1e-16_ohm_m2": 10.6, "lowest_plasma_frequency_eV": 6.06, "highest_plasma_frequency_eV": 6.54, "resistivity_times_mean_free_path_along_best_axis_1e-16_ohm_m2": 10.2, "resistivity_times_mean_free_path_along_worst_axis_1e-16_ohm_m2": 10.9}, "ground_state": {"method": "r²SCAN", "program": "dft", "energy_above_hull_meV_per_atom": 74, "magnetic_order": "none"}, "notes_on_the_results": {"notes": ["The plasma frequency is 6.54 eV at 9° from [101], 6.23 along b and 6.06 at 21° from c, with a root mean square of 6.28. On their own k-mesh, these sums have 0.34 states per eV and atom at the Fermi level.", "The resistivity times λ is 10.2 × 10⁻¹⁶ Ω m² along b, 10.6 at 4° from [101] and 10.9 at 13° from [10−1], with a harmonic mean of 10.6."]}, "run_times": {"this_property": ["r²SCAN single point with band energies, 6 runs (7 atoms, 480 k-points): from 8 s (bands at 702 k-points) to 15 s (bands at 320 k-points) on 16 vCPUs (AMD EPYC), summing to 71 s.", "BoltzTraP2, band interpolation and Boltzmann transport, 3 runs (7 atoms, 5 bands): from 11 s (573 irreducible k-points) to 15 s (1,403 irreducible k-points) on 4 vCPUs (Intel Xeon), summing to 38 s.", "Together these used 21 vCPU-minutes."]}}